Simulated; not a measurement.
{"molecule": "RuCp2", "what": "The cross section and rate for the ionisation of bis(cyclopentadienyl)ruthenium by electrons, with its polarisability, in the gas", "formula": "C10H10Ru", "ligands": {"Cp": "cyclopentadienyl"}, "about": "Each species is calculated as one molecule in vacuum, in its lowest form found. Molecules are chosen to fill series, and some have never been made.", "series": ["The ions of MCp2, in the gas", "The ions of RuCpX, in the gas", "The ions of RuX2, in the gas", "The ions of RuCp₂₋ₙ(dmpd)ₙ, in the gas", "The ions of RuCp₂₋ₙ(allyl)ₙ, in the gas", "The ions of RuCp₂₋ₙHₙ, in the gas", "The ions of RuCp₂₋ₙMeₙ, in the gas", "The ions of RuCp₂₋ₙClₙ, in the gas"], "method": {"structure": "The lowest form found of the neutral, a singlet, from starts that the learned potential OrbMol-v2 proposed. It was relaxed in ωB97X-D3(BJ), in PySCF.", "cross_section": "The binary-encounter-Bethe (BEB) model of Kim and Rudd (Phys. Rev. A 50, 3954), a formula with no fitted constant, on the binding and kinetic energies of Hartree–Fock orbitals from PySCF 2.15.1. Those are in def2-TZVP. The level with the largest share (99%) of the orbital that ωB97X-D3(BJ)'s ion lacks is moved to ωB97M-V's vertical ionisation energy, as is any that lies above that, and the others keep Hartree–Fock's energies, which are often too deep. The rates depend strongly on those levels, so they're rougher than the peak. It's the total over all the ions that a collision gives, but leaves out excitation followed by autoionisation. Orbitals of like energies are listed together. Atoms beyond Ne have that basis uncontracted, and SBKJC core potentials, after Huo and Kim (Chem. Phys. Lett. 319, 576). Ionisation from those cores is left out.", "on_G₀W₀'s_levels": "The same sum, on ωB97X-D3(BJ)'s orbitals in that basis, with their binding energies from PySCF's G₀W₀ (density-fitted, by analytic continuation), and with no level moved. Each estimates a band of the photoelectron spectrum, without spin–orbit coupling, though beyond about 20 eV a real band often breaks up into satellites. Levels that DFT puts deeper than 40 eV only keep DFT's energies, and are marked so. A level's make-up is Löwdin's, in the free atoms' orbitals.", "dipole_and_polarisability": "ωB97M-V without its VV10 term, in PySCF, with all electrons in x2c-TZVPPall and diffuse functions. The polarisability is the electronic part alone, from the dipole in small static fields."}, "checks_against_measurements": ["On 1 measured peak cross section of a transition metal's compound, BEB on Hartree–Fock's levels is off by 0.30 Å² (2.0%), but that is too few to judge. BEB on G₀W₀'s levels is off by 9.7%.", "The rates, and the cross sections away from the peak, aren't checked.", "On 23 measured first photoelectron bands of transition metals' compounds (mostly closed shells), G₀W₀ is off by a mean of 0.25 eV (2.6%) and at most 0.7 eV, which passes the limit of 5% that was set beforehand. Their deeper levels aren't checked.", "On 16 measured polarisabilities (of hydrides, halides, three metallocenes and OsO4), ωB97M-V is off by a mean of 0.31 Å³ (3.6%), which passes the limit of 6% that was set beforehand, as do its trends. Its mean signed error is -2.2%, and its largest is 0.93 Å³. Its differences between related molecules are 11% off, and 23 of the 23 that are clearly not zero have the right sign."], "vertical_ionisation_energy_eV": {"ωB97M-V": 7.31, "PBE0-D3(BJ)": 7.28, "r²SCAN-D4": 7.34, "B2GP-PLYP-D3(BJ)": 7.46}, "Hartree–Fock_orbitals_[binding_eV,kinetic_eV,electrons]": [[8.8, 29.5, 4], [9.3, 61.8, 4, "moved to the ionisation energy"], [10.0, 63.6, 2], [10.5, 38.0, 4], [13.2, 29.1, 2], [14.3, 36.5, 8], [14.9, 27.6, 2], [15.1, 34.1, 4], [15.4, 33.2, 4], [19.0, 26.6, 2], [19.6, 27.0, 2], [20.1, 35.7, 8], [26.2, 41.4, 8], [31.4, 40.4, 2], [32.1, 37.9, 2], [59.2, 59.5, 6], [86.5, 37.1, 2], [305.7, 435.9, 20]], "BEB_cross_section_Å²": {"8 eV": 0.234, "10 eV": 1.42, "12 eV": 3.32, "15 eV": 6.19, "20 eV": 11.8, "30 eV": 20.1, "50 eV": 26.8, "70 eV": 28.2, "100 eV": 27.4, "200 eV": 21.8, "500 eV": 12.8, "1000 eV": 7.78}, "its_peak": {"eV": 73, "Å²": 28.2}, "BEB_rate_coefficient_for_Maxwellian_electrons_m³_per_s": {"kT = 2 eV": {"value": 1.8e-15, "with_the_methods'_highest_and_lowest_ionisation_energies": [1.7e-15, 1.8e-15]}, "kT = 3 eV": {"value": 9.9e-15, "with_the_methods'_highest_and_lowest_ionisation_energies": [9.6e-15, 1e-14]}, "kT = 5 eV": {"value": 4.9e-14, "with_the_methods'_highest_and_lowest_ionisation_energies": [4.8e-14, 4.9e-14]}, "kT = 10 eV": {"value": 2.2e-13, "with_the_methods'_highest_and_lowest_ionisation_energies": [2.1e-13, 2.2e-13]}}, "on_G₀W₀'s_levels": {"G₀W₀_levels_[binding_eV,kinetic_eV,electrons,make-up]": [[7.4, 60.6, 6, "84% Ru 4d"], [8.6, 31.2, 4, "97% C 2p"], [10.1, 41.6, 4, "67% C 2p, 27% Ru 4d"], [12.1, 30.3, 2, "94% C 2p"], [13.0, 37.0, 8, "77% C 2p"], [13.4, 27.5, 2, "88% C 2p"], [13.7, 35.0, 4, "71% C 2p, 26% H 1s"], [14.1, 34.4, 4, "62% C 2p, 26% H 1s"], [17.3, 27.0, 2, "57% C 2p, 30% H 1s"], [17.6, 27.0, 2, "49% C 2p, 28% H 1s"], [17.9, 36.6, 8, "48% C 2p, 26% C 2s"], [22.4, 42.3, 8, "55% C 2s, 29% C 2p"], [26.8, 39.8, 4, "62% C 2s, 24% C 2p"], [51.9, 60.2, 4, "98% Ru 4p", "DFT's"], [53.0, 59.1, 2, "96% Ru 4p", "DFT's"], [75.7, 37.4, 2, "94% Ru 4s", "DFT's"], [279.8, 435.5, 20, "99% C 1s", "DFT's"]], "BEB_cross_section_Å²": {"8 eV": 0.285, "10 eV": 1.86, "12 eV": 3.99, "15 eV": 7.86, "20 eV": 14.5, "30 eV": 23.9, "50 eV": 31.0, "70 eV": 32.2, "100 eV": 31.1, "200 eV": 24.4, "500 eV": 14.3, "1000 eV": 8.63}, "its_peak": {"eV": 70, "Å²": 32.2}, "BEB_rate_coefficient_for_Maxwellian_electrons_m³_per_s": {"kT = 2 eV": 2.2e-15, "kT = 3 eV": 1.2e-14, "kT = 5 eV": 6e-14, "kT = 10 eV": 2.6e-13}, "agreement": "Its first level, at 7.38 eV, is within 1% of ωB97M-V's vertical ionisation energy without its spin–orbit shift. Its peak is 14% above that on Hartree–Fock's levels, and its rate at kT = 3 eV is 24% above theirs."}, "in_ωB97M-V": {"dipole_moment_D": 0.0, "mean_polarisability_Å³": 19.5}, "atoms_in_ωB97X-D3(BJ)_Å": "Ru 0.000 0.000 0.000; C -0.089 -0.231 -2.152; C 1.065 0.543 -1.807; C 0.619 1.732 -1.145; C -0.811 1.693 -1.082; C -1.249 0.480 -1.704; H -0.086 -1.187 -2.674; H 2.100 0.280 -2.021; H 1.254 2.531 -0.767; H -1.454 2.457 -0.647; H -2.283 0.159 -1.825; C 0.097 -1.918 1.004; C -1.063 -1.206 1.452; C -0.625 0.006 2.075; C 0.806 0.045 2.011; C 1.251 -1.144 1.349; H 0.100 -2.882 0.498; H -2.096 -1.536 1.348; H -1.266 0.762 2.527; H 1.443 0.835 2.406; H 2.287 -1.417 1.151", "run_times": ["ωB97X-D3(BJ) relaxations of a neutral species, with its vibrations, and its single points in four functionals and with spin–orbit coupling, and its ions at that structure, its Hartree–Fock orbitals and its dipole in small fields, in PySCF (21 atoms): 974 s on 16 vCPUs (AMD EPYC).", "ωB97X-D3(BJ) single points of a neutral and its cation, with the neutral's Hartree–Fock orbitals and G0W0 levels, in PySCF (21 atoms): 312 s on 16 vCPUs (AMD EPYC)."]}